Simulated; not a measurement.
{"property": "XPS core-level shifts at a defect", "host": "4H-SiC", "formula": "SiC", "space_group": "P6_3mc", "defect": "Ga on a site of Si next to an interstitial F", "symbol": "Ga_Si–F_i(0)", "charge": 0, "series": ["Core-level shifts of Ga in 4H-SiC", "Core-level shifts of F in 4H-SiC", "Core-level shifts of the host's atoms around a guest on a site of Si next to an interstitial F in 4H-SiC"], "method": "Every value is calculated by DFT, and not measured, in the plane-wave PAW program VASP 6.6.1. The cell has 160 sites, on a lattice from r²SCAN in our DFT code, with one mean-value k-point, a cutoff of 410 eV, a finer grid for the density than usual and the PAW files C, F, Ga_d_GW and Si_GW. The start is the lowest state of this charge in an earlier search of many sites, shapes and spins, in r²SCAN and HSE06. Its relaxation is in the meta-GGA r²SCAN, as a closed shell. That state's bonds, charges and core levels are used to choose at most three atoms, within 5.5 Å of the defect. On that structure, r²SCAN, the screened hybrid HSE06 and the GGA PBEsol give each one's binding energy as the difference of two total energies (ΔSCF), without and with a whole core hole. Its electron leaves the cell, the valence electrons relax, and the atoms and the other core electrons are held. The hole has no spin, and there is no spin–orbit coupling. Such an energy holds a constant of the PAW file, so only its shift is given, from a reference in the same supercell. Our own code aligns each cell with the perfect one by its far atoms' core levels, and takes out the potential of a charged defect's images, as Kumagai and Oba's point charges (Phys. Rev. B 89, 195205) in the crystal's calculated static permittivity. Bader charges are from critic2, with the smooth valence density summed in the whole density's basins, so they can differ from all-electron ones. The warm-ups start from neutral atoms' density, which in a charged cell draws a harmless warning from VASP's mixer (BRMIX).", "definitions": "A positive shift is to a higher binding energy. It's that between two peaks of one sample, with one Fermi level, in the limit of few defects. A defect that moves the Fermi level also moves all the peaks together, which isn't counted. A charged defect's own potential is counted, with no screening by free carriers or by a nearby defect of the other sign. The initial-state part is from the Kohn–Sham core level in the ground state, and the screening part is the rest, which is negative where the electrons screen the hole better than at the reference. The final state is the one that an SCF with a closed shell reached, and there are no satellites, widths or intensities. Few atoms lie beside a dilute defect, so a shift doesn't show that its peak could be seen. A small v is a vacancy.", "lab_check": "This method missed its lab check, whose mark was a mean miss of 25%. On 36 shifts of a host's atom with one or two known bonds changed, r²SCAN's mean miss was 0.63 eV, or 56% of the measured shifts' mean size (59% in HSE06 and 52% in PBEsol). Of the 34 that were measured at 0.3 eV or more, it gave 33 the right sign and 1 almost no shift, but it gave the smaller shift of Si–H in silicon the wrong sign. All are lines of O, C, Si, Ge or As, so no metal's line was checked, and none was measured at a lone defect in a bulk crystal. They are of the same bond at a surface, at an interface or in a film, where its strain, screening and charge differ. Our shift was too large in 13 of the 14 where our defect was charged (mostly O–H), and too small in 15 of the 22 where it was neutral. On 6 shifts between two forms of a guest, mostly in heavily doped or implanted samples, r²SCAN's mean miss was 2.55 eV (89%), with every sign right. Most of that miss is from two shifts in SiO₂ between forms of opposite charge, which it made about 2.5 times too large.", "known_error": "In our tests in r²SCAN, a cell about twice as large moved 35 shifts at 16 charged defects by a mean 0.02 eV (1.5% of their mean size) and at most 0.08, and 12 shifts at 6 neutral ones by a mean 0.04 eV (6%) and at most 0.15, at a deep defect in silicon. A cutoff of 600 eV with harder PAW files for the light elements moved 20 shifts by a mean 0.01 eV (0.7%). Like atoms' core levels in the perfect cells differ by up to 0.04 eV, and mostly by under 0.01, so a shift of under 0.1 eV means little. Searching 61 defects again, with three times the random moves, found a lower state at 7 of their 183 stable charges (4%).", "lines": [{"line": "Ga 2p", "atom": "Ga1", "which": "the defect's own Ga", "neighbours_in_r²SCAN": "1 F at 1.83 Å, 3 C at 1.91 to 1.96 Å and 1 Si at 2.64 Å", "Bader_charge_in_r²SCAN_e": 1.36, "against": "the line of Ga_Si(-1) in the same crystal", "shift_eV": {"r²SCAN": 1.19, "HSE06": 1.18, "PBEsol": 1.12}, "agreement_between_methods": "The three methods agree on the sign. They span 0.07 eV, or 6% of their mean size.", "parts_in_r²SCAN_eV": {"initial_state": 1.07, "screening": 0.12}, "alignment_and_images_included_in_r²SCAN_eV": 0.38, "reference_sites_in_r²SCAN": [{"neighbours": "4 C at 2.00 to 2.01 Å", "Bader_charge_e": 1.25}]}, {"line": "F 1s", "atom": "F2", "which": "the defect's own F", "neighbours_in_r²SCAN": "1 C at 1.47 Å and 1 Ga at 1.83 Å", "Bader_charge_in_r²SCAN_e": -0.72, "against": "the line of F_C(+1) in the same crystal", "shift_eV": {"r²SCAN": -0.79, "HSE06": -0.73, "PBEsol": -0.64}, "agreement_between_methods": "The three methods agree on the sign. They span 0.15 eV, or 21% of their mean size.", "parts_in_r²SCAN_eV": {"initial_state": -0.62, "screening": -0.17}, "alignment_and_images_included_in_r²SCAN_eV": -0.3, "reference_sites_in_r²SCAN": [{"neighbours": "2 Si at 1.79 to 1.80 Å", "Bader_charge_e": -0.99}]}, {"line": "C 1s", "atom": "C3", "which": "the C whose bonds the defect changes most, or one of several such, which is on or near a site of its own, 1.5 Å from the nearest part of the defect", "neighbours_in_r²SCAN": "1 F at 1.47 Å and 3 Si at 1.87 to 1.88 Å", "Bader_charge_in_r²SCAN_e": -1.54, "against": "the line of C on the same kind of site in the perfect crystal", "shift_eV": {"r²SCAN": 2.02, "HSE06": 2.13, "PBEsol": 1.9}, "shift_from_the_mean_line_of_all_its_sites_eV": {"r²SCAN": 2.0, "HSE06": 2.1, "PBEsol": 1.87}, "agreement_between_methods": "The three methods agree on the sign. They span 0.23 eV, or 11% of their mean size.", "parts_in_r²SCAN_eV": {"initial_state": 1.77, "screening": 0.25}, "alignment_and_images_included_in_r²SCAN_eV": 0.03, "reference_sites_in_r²SCAN": [{"is_this_atom's": true, "share": 0.5, "neighbours": "4 Si at 1.88 to 1.90 Å", "Bader_charge_e": -2.77, "shift_from_the_mean_eV": -0.03}, {"share": 0.5, "neighbours": "4 Si at 1.89 Å", "Bader_charge_e": -2.77, "shift_from_the_mean_eV": 0.03}]}], "structure_in_r²SCAN": {"shape": "One Ga lies 0.68 Å from a 4-fold site of Si, with 1 F at 1.83 Å, 3 C at 1.91 to 1.96 Å and 1 Si at 2.64 Å. One F lies between the sites, with 1 C at 1.47 Å and 1 Ga at 1.83 Å. Those two atoms are 1.83 Å apart. The site of Si that holds Ga is of kind 2 of 2, which has 4 C at 1.89 to 1.90 Å in the perfect crystal.", "largest_force_eV_per_Å": 0.03, "triplet_above_the_closed_shell_at_this_structure_and_k_point_eV": 2.91, "nearest_and_most_shifted_atoms": {"columns": "atom, x, y and z (Å from the defect's middle), Bader charge (e), and initial-state shift (eV; C 1s, F 1s, Ga 2p and Si 2p) from its own site in the perfect crystal, or for one of the defect's own atoms from its reference", "rows": ["Ga1 -0.009 0.307 -0.859 +1.36 +1.07", "F2 0.009 -0.306 0.860 -0.72 -0.62", "C3 -0.007 0.241 2.229 -1.54 +1.77", "C4 -0.004 2.213 -0.911 -2.53 -0.25", "C5 -1.690 -0.683 -0.972 -2.53 -0.53", "C6 1.677 -0.678 -0.973 -2.53 -0.55", "Si7 1.618 -0.654 2.515 +2.79 +0.03", "Si8 -1.630 -0.656 2.508 +2.80 +0.02", "Si9 -0.005 2.120 -2.783 +2.77 +0.02", "Si10 -1.607 -0.650 -2.803 +2.79 -0.15", "Si11 1.596 -0.647 -2.802 +2.79 -0.16", "C12 1.544 -2.366 1.725 -2.74 +0.13", "C13 -1.553 -2.369 1.723 -2.74 +0.14", "Si14 1.549 -2.365 -0.203 +2.77 -0.09", "Si15 -1.563 -2.371 -0.206 +2.77 -0.07", "Si16 -0.003 2.108 2.389 +2.78 +0.08", "C17 3.052 0.265 1.717 -2.75 +0.19", "C18 -3.064 0.265 1.710 -2.75 +0.19"]}, "references": {"F_C(+1)": "One F lies 0.86 Å from a 4-fold site of C, with 2 Si at 1.79 to 1.80 Å. The site of C that holds F is of kind 2 of 2, which has 4 Si at 1.89 Å in the perfect crystal.", "Ga_Si(-1)": "One Ga lies on a 4-fold site of Si, with 4 C at 2.00 to 2.01 Å. The site of Si that holds Ga is of kind 2 of 2, which has 4 C at 1.89 to 1.90 Å in the perfect crystal."}, "primitive_cell_Å": ["3.0779 0.0000 0.0000", "-1.5390 2.6655 0.0000", "0.0000 0.0000 10.0772"], "supercell_matrix": [[0, 4, 0], [2, -1, -1], [-5, -2, 0]], "nearest_image_Å": 12.3}, "run_times": ["r²SCAN relaxation in VASP, with core levels and a triplet's single point, 3 runs (160 to 161 atoms): 367 to 914 s each on 16 vCPUs (AMD EPYC).", "r²SCAN relaxation of the perfect cell in VASP, with core levels (160 atoms): 178 s on 16 vCPUs (AMD EPYC).", "r²SCAN single point in VASP, and its Bader charges in critic2, 4 runs (160 to 161 atoms): 277 to 521 s each on 16 vCPUs (AMD EPYC, Intel Xeon).", "r²SCAN single points without a core hole and with each, in VASP, from a semilocal warm-up, 4 runs (160 to 161 atoms): 229 to 857 s each on 16 vCPUs (AMD EPYC, Intel Xeon).", "HSE06 single point without a core hole, in VASP, from a semilocal warm-up, 4 runs (160 to 161 atoms): 517 to 788 s each on 16 vCPUs (AMD EPYC, Intel Xeon).", "HSE06 single point with a core hole, in VASP, from a semilocal warm-up, 7 runs (160 to 161 atoms): 405 to 710 s each on 16 vCPUs (AMD EPYC, Intel Xeon).", "PBEsol single points without a core hole and with each, in VASP, from a semilocal warm-up, 4 runs (160 to 161 atoms): 139 to 443 s each on 16 vCPUs (AMD EPYC, Intel Xeon).", "PBEsol single point without a core hole, in VASP, from a semilocal warm-up (160 atoms): 79 s on 16 vCPUs (AMD EPYC)."]}